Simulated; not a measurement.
{"formula": "CsCeCdSe3", "space_group": "Cmcm", "property": "relaxed structure and ground state", "method": {"name": "PBE", "program": "VASP 6.6.1", "in_general": "The crystal is relaxed with density functional theory in VASP, a plane-wave PAW code, using PBE, a GGA functional, with spin. DFT starts from a learned potential's guess (PET-MAD or PET-OMat) where that lies near the starting structure, and from the starting structure too where the guess goes far. A few collinear magnetic orders are tried wherever a moment survives, and the relaxation keeps the starting symmetry unless such an order lowers it. All this is at 0 K, for perfectly ordered crystals, without zero-point energy, spin–orbit coupling, a Hubbard U or long-range dispersion forces. VASP gives the energies, forces and stresses, and our own optimiser moves the atoms and the cell, with the stress corrected for the finite cutoff."}, "notes": ["Ce's 4f electrons are in the valence. Functionals often place such levels poorly, and we haven't tested PBE on them."], "caution": "Some of these results are doubtful; see the notes after them.", "values": {"volume_Å3_per_atom": 34.87, "density_g_per_cm3": 4.94, "formation_energy_eV_per_atom": -1.356, "band_gap_eV": 0.33, "least_direct_gap_eV": 0.33, "magnetic_order": "antiferromagnetic", "net_spin_moment_μB_per_formula_unit": 0.0, "largest_atomic_spin_moment_μB": 1.0}, "structure": {"cell": {"a": 4.448, "b": 16.306, "c": 11.54}, "sites": [["Cs", "4c", 0, 0.255, 0.25], ["Ce", "4a", 0, 0, 0], ["Cd", "4c", 0, 0.536, 0.25], ["Se", "4c", 0, 0.9384, 0.25], ["Se", "8f", 0, 0.3814, 0.5542]], "relaxed_in": "PBE", "starting_structure": "a measured one from the Crystallography Open Database", "before_relaxation": {"space_group": "Cmcm", "cell": {"a": 4.388, "b": 15.758, "c": 11.424}, "sites": [["Cs", "4c", 0, 0.2578, 0.25], ["Ce", "4a", 0, 0, 0], ["Cd", "4c", 0, 0.5401, 0.25], ["Se", "4c", 0, 0.9396, 0.25], ["Se", "8f", 0, 0.3764, 0.5535]]}}, "measured": ["Measured at 153 K: a = 4.388 Å, b = 15.758 Å and c = 11.424 Å (Mitchell et al., Inorganic Chemistry, 2003; COD 4313789). The relaxed volume is 6.0% larger. In the measured cell, the relaxed fractional coordinates put every atom within 0.08 Å of its measured place."], "notes_on_the_results": {"notes": ["Relaxed CsCeCdSe₃: space group Cmcm, 12 atoms in the primitive cell, 34.87 Å³ per atom, 4.94 g/cm³", "Neighbours: Cs has 8 Se (2 at 3.73, 4 at 3.87 and 2 at 4.07 Å). Ce has 6 Se (4 at 3.01 and 2 at 3.06 Å) [CeSe₆ octahedron, angles 85 to 95°]. Cd has 4 Se (2 at 2.63 and 2 at 2.73 Å) [CdSe₄ tetrahedron, angles 107 to 118°]. Se1 has 2 Cd at 2.73 Å (109° apart), 2 Ce at 3.06 Å and 2 Cs at 3.73 Å. Se2 has 1 Cd at 2.63 Å, 2 Ce at 3.01 Å and 3 Cs (2 at 3.87 and 1 at 4.07 Å). The shortest Ce–Cd distance is 3.69 Å.", "Formation energy: −1.356 eV per atom, from bcc Cs (space group Im-3m), fcc Ce (space group Fm-3m), hcp Cd (space group P6_3/mmc) and trigonal Se (space group P3_121).", "Magnetism: undecided, since the states that were compared may fill their orbitals differently. The results here are for the one that ends lowest, which is antiferromagnetic, with no net moment. Spins are opposed in all of the Ce–Ce pairs at 4.45 Å and in all at 5.77 Å. The spins form alternating (112) layers, 3.4 Å apart. The pairs that Se bridges at over 140° are Ce–Se–Ce at 5.77 Å (142°), all opposed. The moments within atomic spheres, whose radii are about 0.4 of each atom's shortest bond and so grow with it, are Ce ±1.00 μB.", "This is the lowest state found from ten collinear starts. On the structure relaxed from parallel spins, rougher runs with fewer k-points give the states these energies in meV per Ce, by the share of Ce–Ce pairs that are opposed: this order (all at 4.45 Å, all at 5.77 Å and half at 8.45 Å), −126; all at 4.45 Å, half at 5.77 Å and half at 8.45 Å, −126; all at 4.45 Å, none at 5.77 Å and half at 8.45 Å, −126; none at 4.45 Å, all at 5.77 Å and all at 8.45 Å, −111; parallel, 0. With the full k-points, and relaxed only where that promised a gain, this state lies 116 meV per Ce below parallel spins. This order promised next to none, so its structure is the one to which the parallel start relaxed. The list leaves out further states, from 0.0 up. In the list, the state at 0 is a metal.", "In our runs on such 4f spins, the parallel order and the best opposed one mostly lie within a few meV, so a difference this large probably comes from another filling of the 4f orbitals. It isn't counted as a coupling of the spins, and the order is in doubt.", "Band gap (PBE): 0.33 eV, direct. That is in the zone of the magnetic cell, which is twice as large as the crystal's primitive cell and folds its bands."], "on_the_method": {"caveats": ["In our runs on such 4f spins, the parallel order and the best opposed one mostly lie within a few meV, so a difference this large probably comes from another filling of the 4f orbitals. It isn't counted as a coupling of the spins, and the order is in doubt."]}}, "run_times": {"this_calculation": ["VASP, PBE single point, 8 runs (12 atoms): from 86 s (81 k-points, light settings) to 26 min (81 k-points, spin-polarised, light settings) on 16 vCPUs, summing to 79 min.", "VASP, PBE single point, 8 runs (24 atoms, spin-polarised): from 5.1 min to 9.7 min (both of those: 40 k-points, light settings) on 32 vCPUs, summing to 69 min.", "The learned potential PET-OMat, finite-difference Hessian to precondition DFT's relaxation (12 atoms): 10 s on 4 vCPUs (Intel Xeon).", "VASP, PBE relaxation (12 atoms, 81 k-points, spin-polarised, 4 steps): 27 min on 16 vCPUs (Intel Xeon).", "VASP, PBE single point with band energies (24 atoms, 24 k-points, bands at 92 k-points, spin-polarised): 32 min on 32 vCPUs (AMD EPYC).", "Together these used 82 vCPU-hours."]}}